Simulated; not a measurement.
{"formula": "La2In3Ga", "space_group": "Fmmm", "property": "Bader charges", "method": {"name": "r²SCAN, with Bader's analysis of the density", "program": "our DFT code", "known_error": "In our tests on over 100 crystals, our DFT code's and VASP's mean charges of an element differed by 0.01 e in the median, and by about 0.3 e at most, in perchlorates, where our DFT code's match a calculation with all the electrons."}, "notes": ["A Bader charge is not an oxidation state: in a salt it's usually smaller, and in an alloy it also counts how the atoms share the space.", "Our own script averages the atoms' charges, and gives any maximum of the density on a bond between two like atoms of a non-metal or metalloid to those atoms.", "Electrons between the atoms, as in an electride, count as an atom's unless the density has a maximum there."], "caution": "The crystal's structure or ground state is in some doubt; see the notes after the results.", "values": {"mean_charges_e": {"La": 1.45, "In": -0.73, "Ga": -0.71}, "mean_basin_volumes_Å3": {"La": 26.0, "In": 30.5, "Ga": 26.1}}, "structure": {"cell": {"a": 9.079, "b": 9.294, "c": 16.098}, "sites": [["La", "8f", 0.25, 0.25, 0.25], ["La", "8g", 0.2496, 0, 0], ["In", "8i", 0, 0, 0.1711], ["In", "16m", 0, 0.2432, 0.4143], ["Ga", "8i", 0, 0, 0.3332]], "relaxed_in": "r²SCAN", "starting_structure": "a calculated one from the Alexandria database"}, "ground_state": {"method": "r²SCAN", "program": "our DFT code", "energy_above_hull_meV_per_atom": 39, "magnetic_order": "none"}, "notes_on_the_results": {"notes": ["The remaining notes are on the crystal's structure and ground state.", "The crystal's relaxation moved far from the starting structure."]}, "run_times": {"this_property": ["Our DFT code, r²SCAN single point with Bader charges (12 atoms, 256 k-points): 20 s on 16 vCPUs (AMD EPYC)."]}}